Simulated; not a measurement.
{"formula": "FrVOF3", "space_group": "Pbam", "property": "electric field gradients and quadrupole couplings", "method": {"name": "r²SCAN+U (U = 1 eV on V)", "program": "dft", "known_error": "In our tests on 74 crystals, none a known magnet or with a U, 83 quadrupole couplings lay typically 10% from the measured ones, but small ones can be far off, and in four salts with nearly degenerate d orbitals Fe's Mössbauer splittings were mostly 1.6 to 3 times too large."}, "notes": ["The gradients are for atoms at rest. Vzz is the tensor's principal value of largest size. A coupling is the size of eQVzz/h, for the isotope's tabulated quadrupole moment Q (Stone, IAEA, INDC(NDS)-0833, 2021). A site's number counts its element's sites in the structure's order.", "We haven't compared a gradient at Fr with measurement, so the known error doesn't cover it.", "The gradients are those of the magnetic state, whose order, uneven filling of the orbitals or slight distortion can give a site a gradient or an asymmetry that the structure's symmetry forbids. Where it makes a site's atoms differ, the largest is given. An NQR line leaves out the hyperfine field of that order, which would split it.", "The values leave out spin–orbit coupling.", "The remaining notes are on the crystal's structure and ground state.", "Nearly all the compounds of Fr from which the hull is built are copies of like elements' compounds, so a missing competing phase is likelier than usual.", "In our tests on five chlorides and bromides, the gap in r²SCAN with a U was up to 1.5 eV too narrow. We have tested no fluoride, whose gap may be several eV too narrow.", "r²SCAN+U can choose the wrong magnetic order, or give one to a crystal that really has none.", "A U can give moments to a compound with one d electron that really has none, as it does the metal SrVO₃, and VO₂, whose ions really pair."], "caution": "The crystal's structure or ground state is in some doubt; see the notes after the results.", "structure": {"cell": {"a": 9.263, "b": 11.789, "c": 3.929}, "sites": [["Fr", "4g", 0.0085, 0.1959, 0], ["V", "4h", 0.1745, 0.5324, 0.5], ["O", "4h", 0.1697, 0.9734, 0.5], ["F", "4g", 0.1495, 0.5451, 0], ["F", "4h", 0.0456, 0.4021, 0.5], ["F", "4h", 0.219, 0.6881, 0.5]], "relaxed_in": "r²SCAN+U (U = 1 eV on V)", "starting_structure": "a guess, made by putting other elements into another crystal's structure, with its cell estimated from like compounds, by learned potentials and a fit to DFT's volumes"}, "values": {"sites": {"Fr": {"Vzz_1e21_V_per_m2": 5.25, "asymmetry": 0.27}, "V": {"Vzz_1e21_V_per_m2": -4.76, "asymmetry": 0.15, "Vzz_axis": "at 88° to its shortest bond (to O)", "isotope": "51V", "quadrupole_coupling_size_MHz": 5.99, "highest_NQR_line_MHz": 1.28}, "O": {"Vzz_1e21_V_per_m2": -2.36, "asymmetry": 0.52, "isotope": "17O", "quadrupole_coupling_size_MHz": 1.46, "highest_NQR_line_MHz": 0.418}, "F1": {"Vzz_1e21_V_per_m2": 12.1, "asymmetry": 0.19}, "F2": {"Vzz_1e21_V_per_m2": 6.21, "asymmetry": 0.78}, "F3": {"Vzz_1e21_V_per_m2": 7.29, "asymmetry": 0.34}}}, "ground_state": {"method": "r²SCAN+U", "program": "dft", "energy_above_hull_meV_per_atom": 0, "magnetic_order": "antiferromagnetic"}, "notes_on_the_results": {"notes": ["Among the atoms of V, Vzz lies along 2 different directions.", "By Löwdin's projections, V's d orbitals hold 3.14 electrons, and dxy + dx²−y² − (dxz + dyz)/2 − dz² is −0.17, with z along the axis of Vzz. These counts move charge from anions to cations, so they compare only between sites with like neighbours, and to about 0.03 electron. A positive imbalance makes Vzz more positive, but uneven p orbitals, which aren't counted, often outweigh it.", "The remaining notes are on the crystal's structure and ground state.", "The electrons with a U may settle in several states, and this is the lowest that a search found in this cell."]}, "run_times": {"this_property": ["r²SCAN+U single point with electric field gradients (48 atoms, 54 k-points, spin-polarised): 68 s on 16 vCPUs (Intel Xeon).", "r²SCAN+U single point (48 atoms, 54 k-points, spin-polarised): 1.8 min on 16 vCPUs (Intel Xeon).", "Together these used 47 vCPU-minutes."]}}